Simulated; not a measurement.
{"formula": "C6H18Cl3InO3S3", "space_group": "P-1", "property": "refractive index and optical absorption", "method": {"name": "r²SCAN+rVV10 by independent particles, moved to HSE06's gap, without excitons, local fields, phonons or spin–orbit coupling", "program": "dft", "known_error": "In our tests on three crystals of molecules or rare-gas atoms the refractive index was 6 to 9% too high, partly because their relaxed cells are denser than the measured ones."}, "notes": ["The onsets rest on HSE06's gap, which is too narrow in such crystals, and leave out excitons, which lower a real edge and so take back much of that error, or reverse it. In our two tests, that gap lay 0.3 and 0.4 eV above the measured edge of absorption.", "Coordinates of k are in the reciprocal axes of the conventional cell.", "The remaining notes are on the crystal's structure and ground state.", "In a crystal of molecules, the gap in r²SCAN+rVV10 was typically 35 to 45% narrower than by G₀W₀ in our tests."], "caution": "The crystal's structure or ground state is in some doubt; see the notes after the results.", "values": {"refractive_index_at_long_wavelengths": 1.67, "electronic_permittivity": 2.79, "refractive_index_at_589_nm": 1.69, "refractive_index_at_589_nm_by_polarisation": {"at 25° from a": 1.65, "at 18° from b": 1.71, "at 38° from c": 1.72}, "birefringence_at_long_wavelengths": 0.061, "birefringence_at_589_nm": 0.064, "abbe_number": 46, "onset_of_direct_absorption_at_1_per_μm_eV": 5.61, "onset_above_band_gap_eV": 0.06, "onset_of_direct_absorption_at_10_per_μm_eV": 6.38, "direct_absorption_at_589_nm_per_μm": 0, "efficiency_of_an_ideal_solar_cell_0.5_μm_thick_by_direct_absorption_percent": 0.0}, "structure": {"cell": {"a": 7.815, "b": 8.707, "c": 13.185, "alpha": 76.68, "beta": 77.05, "gamma": 63.98}, "sites": [["In", "2i", 0.2397, 0.2233, 0.2531], ["H", "2i", 0.0658, 0.1713, 0.8396], ["H", "2i", 0.0991, 0.2304, 0.9542], ["H", "2i", 0.1039, 0.2463, 0.6427], ["H", "2i", 0.1491, 0.3551, 0.5142], ["H", "2i", 0.1564, 0.8648, 0.903], ["H", "2i", 0.2102, 0.2888, 0.8276], ["H", "2i", 0.1795, 0.8909, 0.0308], ["H", "2i", 0.2005, 0.901, 0.6725], ["H", "2i", 0.2809, 0.7845, 0.565], ["H", "2i", 0.2591, 0.6105, 0.4498], ["H", "2i", 0.3459, 0.1834, 0.5765], ["H", "2i", 0.3386, 0.7614, 0.3585], ["H", "2i", 0.367, 0.7231, 0.9644], ["H", "2i", 0.3622, 0.4999, 0.7903], ["H", "2i", 0.4264, 0.8794, 0.5928], ["H", "2i", 0.4782, 0.7145, 0.1566], ["H", "2i", 0.4917, 0.4578, 0.6075], ["H", "2i", 0.4979, 0.5303, 0.1096], ["C", "2i", 0.1645, 0.1909, 0.877], ["C", "2i", 0.1951, 0.2324, 0.5666], ["C", "2i", 0.2546, 0.8532, 0.9543], ["C", "2i", 0.2817, 0.8916, 0.5936], ["C", "2i", 0.3599, 0.6261, 0.3802], ["C", "2i", 0.5029, 0.5784, 0.1775], ["O", "2i", 0.302, 0.0595, 0.4058], ["O", "2i", 0.3622, 0.3701, 0.3091], ["O", "2i", 0.4546, 0.9498, 0.7825], ["S", "2i", 0.1606, 0.0831, 0.5093], ["S", "2i", 0.3074, 0.5646, 0.2742], ["S", "2i", 0.3728, -0.0061, 0.8948], ["Cl", "2i", 0.082, 0.5867, 0.6658], ["Cl", "2i", 0.1414, 1.0163, 0.2046], ["Cl", "2i", 0.2362, 0.4012, 0.0782]], "relaxed_in": "r²SCAN+rVV10", "starting_structure": "a measured one from the Crystallography Open Database"}, "ground_state": {"method": "r²SCAN+rVV10", "program": "dft", "energy_above_hull_meV_per_atom": 110, "magnetic_order": "none"}, "notes_on_the_results": {"notes": ["Every transition is moved up by 1.02 eV, which makes the least direct gap 5.58 eV, as in HSE06. The band gap in HSE06 is 5.55 eV, and without phonons nothing is absorbed between the two.", "The transition across r²SCAN+rVV10's least direct gap, at a point near k = (0.13, 0.2, 0.24), is weak: its Kane energy 2|p|²/m is 0.02 eV, as a mean over polarisations. The first transition at that point whose mean Kane energy is 1 eV or more lies 1.72 eV higher.", "Some polarisation reaches 1 per μm at 5.59 eV, and at 5.87 eV all of them do, a spread of 0.28 eV. The first polarisation lies at 23° from a and the last at 31° from c, 86° apart.", "Up to 13 eV, the mean ε₂, smoothed by 0.1 eV, has 5 peaks, of which the lowest in energy and the most prominent are 2.1 at 7.3 eV, 2.9 at 8.6 eV, 3.5 at 11.4 eV and 3.6 at 12.7 eV.", "The remaining notes are on the crystal's structure and ground state.", "The crystal's relaxation moved far from the starting structure."]}, "run_times": {"this_property": ["HSE06 single point with band energies (68 atoms, 12 k-points, bands at 8 k-points): 63 s on 32 vCPUs (Intel Xeon).", "r²SCAN+rVV10 single point with independent-particle optics (68 atoms, 24 k-points, 12-point k-mesh for the optics, 290 bands, k·p interpolation between the k-points): 29 s on 16 vCPUs (AMD EPYC).", "r²SCAN+rVV10 single point with independent-particle optics (68 atoms, 24 k-points, 1 k-point for the optics, 117 empty bands): 36 s on 16 vCPUs (AMD EPYC).", "Together these used 51 vCPU-minutes."]}}